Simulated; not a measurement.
{"subject": "SiGe with Sn on 0.926% of the Ge sites (2.2×10²⁰ cm⁻³)", "series": ["Dopants on 0.926% of the Ge sites of SiGe (2.2×10²⁰ cm⁻³)", "Sn on Ge in SiGe"], "host": {"name": "SiGe", "space_group": "F-43m", "conventional_vectors_ang": {"a": [5.547, 0.0, 0.0], "b": [0.0, 5.547, 0.0], "c": [0.0, 0.0, 5.547]}, "about": "Its lattice was relaxed beforehand in our DFT code, with r²SCAN. It's an ordered model of an alloy whose real crystals are usually disordered.", "conduction_edge_at": "0.83 of the way from Γ to X", "valence_edge_at": "Γ"}, "cell": {"about": "One neutral dopant in a periodic cell with the undoped lattice, so the dopants form an ordered array, all of them substitutional, with no pairs, clusters or compensating defects. It doesn't show whether so much can be dissolved, or how much of it would be active in a real sample. In particular, one neutral dopant can't form a negative DX centre by taking another's electron.", "formula": "Ge107Si108Sn", "nearest_dopants_apart_ang": 16.6, "vectors_ang": [[16.64, 0.0, 0.0], [0.0, 16.64, 0.0], [0.0, 0.0, 16.64]]}, "structure": {"method": "r²SCAN in VASP 6.6.1 (our patched build), on a k-mesh of 3×3×3, through Γ, with our own optimiser. PBEsol first relaxed 6 starts with no symmetry in a cell of 64 atoms: the dopant on its site, with its neighbours moved out or in, with a bond broken in either of two ways, and shaken. r²SCAN then relaxed the lowest few there, each with the symmetry that it nearly had, and the best once more with no symmetry and a bond stretched. The lowest, and up to three others that might be lower at this concentration, were then relaxed in this cell. A form with less symmetry is taken only if it's lower by about 0.03 eV. In r²SCAN, a dopant whose valence differs from the replaced atom's began with a moment, and unless one is given lost it, or was lower without it. A hybrid's own relaxation, which wasn't run, might trap a carrier that this leaves free.", "site": "Ge site, beside 4 Si", "point_group": "-43m", "keeps_the_site's_symmetry": true, "dopant's_move_ang": 0.0, "bonds_ang": ["Si 2.538", "Si 2.538", "Si 2.538", "Si 2.538"], "the_replaced_atom's_bonds_ang": ["Si 2.402", "Si 2.402", "Si 2.402", "Si 2.402"], "atoms_near_the_dopant_ang": ["Sn 0.000 0.000 0.000", "Si -1.465 -1.465 1.465", "Si -1.465 1.465 -1.465", "Si 1.465 -1.465 -1.465", "Si 1.465 1.465 1.465", "Ge 0.001 2.800 2.800", "Ge -0.001 2.800 -2.800", "Ge -0.001 -2.800 2.800", "Ge 0.001 -2.800 -2.800", "Ge 2.800 0.001 2.800", "Ge 2.800 -0.001 -2.800", "Ge 2.800 2.800 0.001", "Ge 2.800 -2.800 -0.001", "Ge -2.800 -0.001 2.800", "Ge -2.800 0.001 -2.800", "Ge -2.800 2.800 -0.001", "Ge -2.800 -2.800 0.001"]}, "lattice_strain": {"method": "r²SCAN in VASP 6.6.1 (our patched build): the doped cell's stress, less the undoped cell's and corrected for the plane waves' cutoff and the forces left on its atoms, over the host's stiffness. This is the strain that would free the cell, to first order, averaged over the dopant's orientations. It includes the free carriers' own effect. The bands below are at the undoped lattice, and the gap's further change is the undoped host's under this strain, in r²SCAN.", "known_error": "Against measured lattices, for 17 dopants in Si, Ge, diamond, GaAs, GaSb and two oxides, the median error in the strain over the dopants' density was 0.25 Å³, or 9%, with every sign right, which passed our check. In those oxides, Nb's in SrTiO₃ was 1% too large, and Sn's in In₂O₃ 37% too small. It has no layered host.", "mean_linear_strain_percent": 0.076, "linear_strain_over_the_dopants'_density_ang3": 3.49, "gap's_further_change_eV": 0.004}, "bands": {"method": "Each method is a self-consistent run in VASP 6.6.1 (our patched build) on the structure above, with a Gaussian smearing of 0.08 eV and no spin–orbit coupling. Our own script unfolds its orbitals by projecting them on the host's Bloch states. A doped cell's band edge is where most of the weight of the host's edge state has gone, so the dopant's own states may lie in the gap beyond it. Where the dopant splits degenerate states, an edge or valley is the mean of those that fold onto one k-point of the cell. Changes are from the same cell with no dopant, and an edge's own shift is against the mean potential at the cores of the host's atoms beyond the dopant's neighbours. A share on an atom is that of the weight within all the atoms' spheres. Carriers count as free where over half of their orbital (or 35%, if that gives a whole number of them) lies on the host's few states nearest the edge, or nearly all on its nearest dozen, and the edge itself holds some. Two filled orbitals that share one such state evenly count as one. The plane waves reach 330 eV, with the PAW files Ge_GW, Si_GW and Sn_d. The array folds host states near the conduction edge onto each other, and the dopant's self-consistent potential mixes them. The scattering potential is the root-mean-square matrix element between those that first become nearly level, about 0.00 eV from the edge and 0.38 Å⁻¹ apart, times the cell's volume. Where a second band is nearly level at the same wavevector, the mean includes the element with it too, which may be zero by symmetry. In the Born approximation the rate of scattering between them goes as its square. It isn't a mobility, and says nothing of scattering between other states. It's left out where the dopant mixes them strongly with further levels.", "known_error": "For 11 isovalent dopants in tetrahedral hosts and In₂O₃, HSE06's change of gap, with the lattice free, always had the measured sign, and a median error of 0.02 eV, or 18% (15 to 34% in the meta-GGAs). It missed our check on the differences between one host's dopants. In our tests on F in ZnO and Al in Si, a cutoff of 620 eV with finer grids moved the meta-GGAs' change of gap, Fermi level and mass by at most 1%. For Al in 54 atoms of Si, a finer k-mesh moved HSE06's by 3%, 1% and under 1%. The array's shape matters. For 147 dopants in two shapes of cell, scaled to one concentration, r²SCAN's change of gap differed by a median of 0.012 eV (28% of it), and for one in ten by over 0.04 eV, or more than its own size.", "r²SCAN, a meta-GGA": {"k_mesh": "3×3×3, through Γ", "spin": "It was run without spin.", "outcome": "It gives no free carriers.", "undoped_gap_eV": 0.774, "gap_change_eV": -0.006, "conduction_edge": {"shift_eV": 0.001, "weight_kept_percent": 100, "on_the_dopant_percent": 0.6}, "valence_edge": {"shift_eV": 0.007, "weight_kept_percent": 100, "on_the_dopant_percent": 0.9}, "gap_between_the_cell's_filled_and_empty_bands_at_the_k_points_run_eV": 0.763, "next_valleys": [{"band": "conduction", "at": "L", "from_the_edge_when_undoped_eV": 0.421, "change_eV": 0.0}], "conduction_band_at_the_level_that_one_electron_for_each_dopant_would_reach": {"slope_over_the_undoped_band's": 1.0, "at_each_pair_of_k_points": [1.0, 1.0], "with_only_the_seven_nearest_put_down_to_the_array": 1.0, "with_the_array's_own_slowing": 1.0, "weight_kept_percent": 99, "on_the_dopant_percent": 0.5, "on_the_replaced_atom_when_undoped_percent": 0.5}, "scattering_potential_for_electrons_eV_ang3": 18.0}, "TASK, a meta-GGA made for band gaps": {"k_mesh": "3×3×3, through Γ", "spin": "It was run without spin.", "outcome": "It gives no free carriers.", "undoped_gap_eV": 1.105, "gap_change_eV": -0.007, "conduction_edge": {"shift_eV": 0.0, "weight_kept_percent": 100, "on_the_dopant_percent": 0.5}, "valence_edge": {"shift_eV": 0.008, "weight_kept_percent": 100, "on_the_dopant_percent": 0.9}, "gap_between_the_cell's_filled_and_empty_bands_at_the_k_points_run_eV": 1.093, "next_valleys": [{"band": "conduction", "at": "L", "from_the_edge_when_undoped_eV": 0.541, "change_eV": 0.001}], "conduction_band_at_the_level_that_one_electron_for_each_dopant_would_reach": {"slope_over_the_undoped_band's": 1.0, "at_each_pair_of_k_points": [0.99, 1.0], "with_only_the_seven_nearest_put_down_to_the_array": 0.99, "with_the_array's_own_slowing": 1.01, "weight_kept_percent": 99, "on_the_dopant_percent": 0.4, "on_the_replaced_atom_when_undoped_percent": 0.5}, "scattering_potential_for_electrons_eV_ang3": 22.0}, "LAK, a meta-GGA made for gaps and bonding": {"k_mesh": "3×3×3, through Γ", "spin": "It was run without spin.", "outcome": "It gives no free carriers.", "undoped_gap_eV": 1.112, "gap_change_eV": -0.007, "conduction_edge": {"shift_eV": 0.001, "weight_kept_percent": 100, "on_the_dopant_percent": 0.6}, "valence_edge": {"shift_eV": 0.007, "weight_kept_percent": 99, "on_the_dopant_percent": 1.0}, "gap_between_the_cell's_filled_and_empty_bands_at_the_k_points_run_eV": 1.102, "next_valleys": [{"band": "conduction", "at": "L", "from_the_edge_when_undoped_eV": 0.451, "change_eV": -0.002}], "conduction_band_at_the_level_that_one_electron_for_each_dopant_would_reach": {"slope_over_the_undoped_band's": 0.99, "at_each_pair_of_k_points": [0.99, 0.99], "with_only_the_seven_nearest_put_down_to_the_array": 0.99, "with_the_array's_own_slowing": 0.99, "weight_kept_percent": 99, "on_the_dopant_percent": 0.6, "mostly_in_its_shell": "s", "on_the_replaced_atom_when_undoped_percent": 0.5}, "scattering_potential_for_electrons_eV_ang3": 17.0}, "no_result": {"HSE06": "It wasn't run in this cell."}, "agreement": "The methods agree on the number of free carriers. At the undoped lattice the gap changes by no more than 0.01 eV in r²SCAN, TASK and LAK."}, "run_times": ["PBEsol relaxation of a doped cell in VASP, 6 runs (64 atoms): 188 to 416 s each on 8 vCPUs (AMD EPYC).", "r²SCAN relaxation of a doped cell in VASP (64 atoms): 266 s on 16 vCPUs (AMD EPYC).", "r²SCAN relaxation of a doped cell in VASP, 2 runs (64 to 216 atoms): 691 to 1,984 s each on 32 vCPUs (AMD EPYC).", "r²SCAN bands of the doped cell in VASP (216 atoms): 2,359 s on 32 vCPUs (AMD EPYC).", "r²SCAN bands of the undoped cell in VASP (216 atoms): 2,429 s on 32 vCPUs (AMD EPYC).", "TASK bands of the doped cell in VASP (216 atoms): 2,141 s on 32 vCPUs (AMD EPYC).", "TASK bands of the undoped cell in VASP (216 atoms): 2,068 s on 32 vCPUs (AMD EPYC).", "LAK bands of the doped cell in VASP (216 atoms): 2,585 s on 32 vCPUs (AMD EPYC).", "LAK bands of the undoped cell in VASP (216 atoms): 2,666 s on 32 vCPUs (AMD EPYC).", "r²SCAN stress of the doped cell in VASP (216 atoms): 2,159 s on 32 vCPUs (AMD EPYC).", "r²SCAN stress of the undoped cell in VASP (216 atoms): 1,239 s on 32 vCPUs (Intel Xeon)."]}